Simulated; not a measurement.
{"formula": "Ca4Rh2Ag", "space_group": "I4/mmm", "property": "electric field gradients and quadrupole couplings", "method": {"name": "r²SCAN", "program": "dft", "known_error": "In our tests on 74 crystals, 83 quadrupole couplings of various elements lay typically 10% from the measured ones, and within 25% four times in five, though small ones can be far off."}, "notes": ["The gradients are for atoms at rest. Vzz is the tensor's principal value of largest size. A coupling is the size of eQVzz/h, for the isotope's tabulated quadrupole moment Q (Stone, IAEA, INDC(NDS)-0833, 2021)."], "caution": "Some of these results are doubtful; see the notes after them.", "values": {"sites": {"Ca": {"Vzz_1e21_V_per_m2": 3.17, "asymmetry": 0.83, "Vzz_axis": "at 67° to its shortest bond (to Ag)", "isotope": "43Ca", "quadrupole_coupling_size_MHz": 3.13, "highest_NQR_line_MHz": 0.621}, "Rh": {"Vzz_1e21_V_per_m2": -5.61, "asymmetry": 0.31}, "Ag": {"Vzz_1e21_V_per_m2": 5.8, "asymmetry": 0.0}}}, "structure": {"cell": {"a": 7.059, "c": 6.822}, "sites": [["Ca", "8f", 0.25, 0.25, 0.25], ["Rh", "4c", 0, 0.5, 0], ["Ag", "2a", 0, 0, 0]], "relaxed_in": "r²SCAN", "starting_structure": "a calculated one from the Alexandria database"}, "ground_state": {"method": "r²SCAN", "program": "dft", "energy_above_hull_meV_per_atom": 102, "magnetic_order": "none"}, "notes_on_the_results": {"notes": ["At Rh and Ag, a coarser mesh of k-points may change the gradient by up to a quarter, or by 0.04 × 10²¹ V/m² where it is small.", "Where the asymmetry is near 1, Vzz's sign and axis say little."]}, "run_times": {"this_property": ["r²SCAN single point with electric field gradients (7 atoms, 2,304 k-points): 16 s on 16 vCPUs (Intel Xeon).", "r²SCAN single point with electric field gradients (7 atoms, 11×11×11 k-mesh): 41 s on 4 vCPUs (Intel Xeon).", "Together these used 7.0 vCPU-minutes."]}}